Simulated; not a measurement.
{"formula": "Sr2LaAu6", "space_group": "P6/mmm", "property": "Mössbauer parameters", "of": {"nucleus": "197Au"}, "method": {"name": "r²SCAN", "program": "dft", "known_error": "Those of linear gold(I) were 11 to 38% too small, and those of square-planar gold(III) up to 1.9 mm/s off, most of all where the measured one is near zero."}, "notes": ["Spin–orbit coupling is left out, which can move the gradients at and beside Au. In our tests it moved some heavy elements' by next to nothing, and Bi's in Bi₂Se₃ by over half.", "The line was fitted to shifts from −1.47 to +2.45 mm/s, so one outside that range may be further off."], "values": {"sites": {"Au": {"isomer_shift_mm_per_s": null, "quadrupole_splitting_mm_per_s": 3.1, "Vzz_1e21_V_per_m2": 29.1, "asymmetry": 0.2, "Vzz_axis": "along c"}}}, "structure": {"cell": {"a": 8.243, "c": 3.819}, "sites": [["Sr", "2c", "1/3", "2/3", 0], ["La", "1a", 0, 0, 0], ["Au", "6k", 0.3327, 0, 0.5]], "relaxed_in": "r²SCAN", "starting_structure": "a calculated one from the Alexandria database"}, "ground_state": {"method": "r²SCAN", "program": "dft", "energy_above_hull_meV_per_atom": 14, "magnetic_order": "none"}, "notes_on_the_results": {"notes": ["The parameters are for atoms at rest. Velocities are for the γ ray of 77.3 keV. The splitting has the sign of eQVzz, for the ground level's tabulated quadrupole moment Q of +547 mb (Stone, IAEA, INDC(NDS)-0833, 2021).", "At Au the isomer shift comes out as +4.98 mm/s.", "By Löwdin's projections in the DFT code, Au's d orbitals hold 9.72 electrons, and dxy + dx²−y² − (dxz + dyz)/2 − dz² is −0.02, with z along the axis of Vzz. These counts move charge from anions to cations, so they compare only between sites with like neighbours, and to about 0.03 electron. A positive imbalance makes Vzz more positive, but uneven p orbitals, which aren't counted, often outweigh it.", "The isomer shift is against a source in Pt, from the density at the nucleus by a straight line that is fitted to the measured shifts of 12 sites. It misses those by nearly a fifth of their range, so the shift isn't given as a value."]}, "run_times": {"this_property": ["r²SCAN single point with electric field gradients (9 atoms, 2,100 k-points): 82 s on 4 vCPUs (Intel Xeon).", "r²SCAN single point with electric field gradients on a coarser k-mesh as a check (9 atoms, 1,088 k-points): 27 s on 4 vCPUs (Intel Xeon).", "r²SCAN single point (9 atoms, 468 k-points): 26 s on 4 vCPUs (AMD EPYC).", "Together these used 9.0 vCPU-minutes."]}}